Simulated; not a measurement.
{"formula": "Ni5Pt2Si3", "space_group": "Cmc2_1", "property": "relaxed structure and formation energy", "method": {"name": "r²SCAN", "program": "our DFT code", "known_error": "On alloys and other crystals with few anions or none in our tests, it missed measured formation enthalpies by 0.05 eV per atom and volumes by 1.5% on average. Its competing phases and elements may have used any of our builds. Put on one zero, their energies agreed within 0.13 meV per atom in nine of ten, but about one magnetic run in fifty ended in another state."}, "notes": ["A learned potential took the relaxation's first steps, and DFT finished it. No distortion of lower symmetry was looked for, except any that an order of spins or orbitals brings, so the crystal may be unstable against one.", "The values with spin–orbit coupling rest on a further run, with no atom moved. All the others leave it out. In our tests on six compounds, our DFT code and VASP differed by 0.01 eV per atom on average in the coupling's effect on the formation energy.", "The hull is built from a list of measured and predicted phases of these elements, in the same method. Most of those were relaxed by a learned potential and then loosely by DFT, which in a few left the potential's cell as it was.", "In our tests the cohesive energies of 22 transition metals missed by 0.4 eV per atom on average, and a compound carries its elements' errors in proportion.", "The states at the Fermi level are averaged over about 0.1 eV.", "A label such as Ni1 counts that element's sites, in the structure's order.", "The formation energy is relative to ferromagnetic fcc Ni, fcc Pt and diamond Si.", "Our list of phases has no other structure of this formula, so none was compared."], "structure": {"cell": {"a": 3.607, "b": 21.583, "c": 6.207}, "sites": [["Ni", "4a", 0, 0.0548, 0], ["Ni", "4a", 0, 0.1254, 0.3729], ["Ni", "4a", 0, 0.2918, 0.7585], ["Ni", "4a", 0, 0.293, 0.1573], ["Ni", "4a", 0, 0.4014, 0.2343], ["Pt", "4a", 0, 0.1786, 0.9548], ["Pt", "4a", 0, 0.4715, 0.8467], ["Si", "4a", 0, 0.043, 0.6272], ["Si", "4a", 0, 0.2313, 0.4593], ["Si", "4a", 0, 0.3859, 0.6076]], "relaxed_in": "r²SCAN", "before_relaxation": {"source": "a calculated one from the Alexandria database", "space_group": "Cmc2_1", "cell": {"a": 3.641, "b": 21.891, "c": 6.241}, "sites": [["Ni", "4a", 0, 0.0549, 0], ["Ni", "4a", 0, 0.1258, 0.3772], ["Ni", "4a", 0, 0.2917, 0.7529], ["Ni", "4a", 0, 0.2931, 0.1516], ["Ni", "4a", 0, 0.4017, 0.2306], ["Pt", "4a", 0, 0.178, 0.949], ["Pt", "4a", 0, 0.4719, 0.8429], ["Si", "4a", 0, 0.0425, 0.6261], ["Si", "4a", 0, 0.2317, 0.4536], ["Si", "4a", 0, 0.3858, 0.6065]]}}, "values": {"formation_energy_eV_per_atom": -0.485, "energy_above_hull_meV_per_atom": 84, "cohesive_energy_eV_per_atom": 5.35, "band_gap_eV": 0.0, "states_at_fermi_level_per_eV_per_atom": 0.51, "unenhanced_sommerfeld_coefficient_mJ_per_K2_per_mol_of_atoms": 1.2, "density_g_per_cm3": 10.55, "volume_Å3_per_atom": 12.08, "magnetic_order": "none", "formation_energy_with_spin_orbit_eV_per_atom": -0.474, "band_gap_with_spin_orbit_eV": 0.0, "states_at_fermi_level_with_spin_orbit_per_eV_per_atom": 0.51, "dimensions_of_bonding": 3, "is_polar": true, "nearest_neighbours_Å": {"Ni–Si": 2.24, "Pt–Si": 2.37}, "neighbours": {"Ni1": "4 Si (1 at 2.25, 2 at 2.31 and 1 at 2.33 Å), 3 Ni (2 at 2.62 and 1 at 2.77 Å) and 5 Pt (1 at 2.69, 2 at 2.72 and 2 at 2.86 Å) [distorted cuboctahedron]", "Ni2": "4 Si (1 at 2.35, 1 at 2.38 and 2 at 2.45 Å), 5 Ni (2 at 2.64, 1 at 2.77 and 2 at 2.94 Å) and 3 Pt (2 at 2.77 and 1 at 2.84 Å)", "Ni3": "4 Si (1 at 2.24, 2 at 2.25 and 1 at 2.27 Å), 5 Ni (1 at 2.48, 2 at 2.64 and 2 at 2.65 Å) and 3 Pt (2 at 2.69 and 1 at 2.73 Å)", "Ni4": "3 Si (2 at 2.24 and 1 at 2.30 Å), 4 Ni (1 at 2.39, 1 at 2.48 and 2 at 2.65 Å) and 3 Pt (2 at 2.65 and 1 at 2.77 Å)", "Ni5": "3 Si (2 at 2.27 and 1 at 2.34 Å), 5 Ni (1 at 2.39, 2 at 2.62 and 2 at 2.94 Å) and 4 Pt (1 at 2.83, 1 at 2.84 and 2 at 2.85 Å)", "Pt1": "4 Si (2 at 2.47 and 2 at 2.65 Å) and 10 Ni at 2.65 to 2.85 Å", "Pt2": "5 Si (1 at 2.37, 2 at 2.53 and 2 at 2.74 Å) and 8 Ni at 2.72 to 2.86 Å", "Si1": "5 Ni at 2.25 to 2.38 Å and 4 Pt (2 at 2.53 and 2 at 2.74 Å)", "Si2": "7 Ni at 2.24 to 2.35 Å and 2 Pt at 2.65 Å", "Si3": "6 Ni at 2.24 to 2.45 Å and 3 Pt (1 at 2.37 and 2 at 2.47 Å)"}, "shortest_distances_of_other_pairs_Å": {"Pt–Pt": 3.34, "Si–Si": 3.46}, "lowest_mixture_of_other_formulas": [{"formula": "NiPtSi", "space_group": "P4/nmm", "share_of_atoms": 0.6, "formation_energy_eV_per_atom": -0.656, "structure_is_from": "OQMD"}, {"formula": "Ni3Si", "space_group": "Pm-3m", "share_of_atoms": 0.4, "formation_energy_eV_per_atom": -0.437, "structure_is_from": "the Materials Project"}], "energy_above_that_mixture_meV_per_atom": 84}, "notes_on_the_results": {"notes": ["No lower state came from starting with parallel or opposed spins."]}, "run_times": {"relaxation_and_ground_state": ["The learned potential PET-OMat, first guess at the structure, which DFT may not use (20 atoms): 7 s on 4 vCPUs (AMD EPYC).", "Our DFT code, r²SCAN single point, 3 runs (20 atoms): from 53 s (160 k-points, light settings) to 1.7 min (60 k-points, spin-polarised) on 4 vCPUs (Intel Xeon), summing to 3.5 min.", "Our DFT code, r²SCAN single point, 9 runs: from 11 s to 43 s (both of those: 20 atoms, 144 k-points, spin-polarised, light settings) on 16 vCPUs, summing to 3.9 min.", "Our DFT code, r²SCAN relaxation (20 atoms, 240 k-points, 6 steps): 17 s on 16 vCPUs (AMD EPYC).", "Our DFT code, r²SCAN single point with band energies (20 atoms, 288 k-points, bands at 186 k-points): 67 s on 16 vCPUs (Intel Xeon).", "Our DFT code, r²SCAN single point with density of states (20 atoms, 100 k-points, 800-point k-mesh for the density of states): 38 s on 16 vCPUs (Intel Xeon).", "Our DFT code, r²SCAN+SOC single point with density of states (20 atoms, 100 k-points, 800-point k-mesh for the density of states): 2.2 min on 16 vCPUs (Intel Xeon).", "Together these used 2.4 vCPU-hours."]}}